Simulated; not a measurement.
{"formula": "Tl5Br4Cl", "space_group": "Immm", "property": "spin–orbit splittings at the band edges", "method": {"name": "r²SCAN with spin–orbit coupling", "program": "dft", "known_error": "In our tests on 11 semiconductors with no atom heavier than tellurium, r²SCAN's split-off energies were typically 5% under the measured ones (in Carrier and Wei, arXiv:cond-mat/0403409), while its gaps are usually too narrow, and its spin splittings have had only one test against measurement (Sakano et al., arXiv:1205.3005)."}, "notes": ["The bands, and so the gap, were made self-consistent with spin–orbit coupling, with no atom moved.", "The crystal has an inversion, which with time reversal keeps every level twofold, so no band's spins are split.", "Coordinates of k are in the reciprocal axes of the conventional cell.", "The remaining notes are on the crystal's structure and ground state.", "Without spin–orbit coupling, the gap in r²SCAN+rVV10 of a halide of Tl or Pb is typically about 10% too narrow.", "With spin–orbit coupling a gap in r²SCAN+rVV10 is usually too narrow, so it needn't be nearer the real one than the gap without."], "structure": {"cell": {"a": 4.64, "b": 6.555, "c": 23.115}, "sites": [["Tl", "2a", 0, 0, 0], ["Tl", "4i", 0, 0, 0.2024], ["Tl", "4i", 0, 0, 0.4059], ["Br", "4j", 0.5, 0, 0.1009], ["Br", "4j", 0.5, 0, 0.3041], ["Cl", "2d", 0.5, 0, 0.5]], "relaxed_in": "r²SCAN+rVV10", "starting_structure": "a calculated one from the Alexandria database"}, "values": {"r²SCAN_gap_without_the_coupling_eV": 2.4, "r²SCAN_gap_with_the_coupling_eV": 2.15, "valence_top_at": "zone-boundary point k = (0, 0.5, 0.5)", "conduction_bottom_at": "zone-boundary point k = (0.5, 0.5, 0)", "valence_spin_splitting_meV": 0, "valence_spin_splitting_coefficient_α_eV_Å": 0, "conduction_spin_splitting_meV": 0, "conduction_spin_splitting_coefficient_α_eV_Å": 0}, "ground_state": {"method": "r²SCAN+rVV10", "program": "dft", "energy_above_hull_meV_per_atom": 36, "magnetic_order": "none"}, "notes_on_the_results": {"notes": ["Without the coupling, neither edge is a threefold level that lies clear of the other bands, so no split-off energy is given."]}, "run_times": {"this_property": ["r²SCAN single point, 2 runs (10 atoms): 6 s (25 k-points) and 13 s (120 k-points) on 4 vCPUs (AMD EPYC).", "r²SCAN single point with band energies, 2 runs (10 atoms, 25 k-points): 14 s (bands at 36 k-points) and 15 s (bands at 59 k-points) on 4 vCPUs (AMD EPYC).", "r²SCAN+SOC single point with band energies (10 atoms, 25 k-points, with a search for the band edges over many further k-points): 19 s on 16 vCPUs (Intel Xeon).", "Together these used 8.3 vCPU-minutes."]}}